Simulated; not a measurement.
{"formula": "BaZrO3", "space_group": "Pm-3m", "property": "the electronic and static permittivities, Born charges and optical vibrations at Γ", "method": {"name": "the dielectric response, starting from the crystal as relaxed in HSEsol", "program": "our DFT code", "run_in": "HSEsol", "as_run": ["Our DFT code calculated the response to a field and the vibrations at Γ by perturbation theory in HSEsol, for the relaxed crystal."], "by_quantity": ["birefringence: HSEsol, of the electrons alone, at long wavelengths; in size", "refractive index: HSEsol, of the electrons alone, at long wavelengths"], "in_general": "Perturbation theory gives the electronic permittivity and, except in most magnets, the Born charges. Where it can't take the ground state's functional, another stands in. Harmonic vibrations give the ions' part. Against measurements, r²SCAN's electronic permittivity was typically 5% off (HSE06's 2%), at worst 31% high or 66% low, and the top frequency 3%. Across 120 crystals, r²SCAN's static permittivity was typically 4% off below 20, and 21% above. Our DFT code gives the electrons' response and force constants. A repeat uses VASP. Our own scripts take slopes where runs give only forces or Berry phases, impose symmetry and sum rules, find the modes, and apply Gonze and Lee's formulas."}, "notes": ["Our DFT code calculated the response to a field and the vibrations at Γ by perturbation theory in HSEsol, for the relaxed crystal."], "values": {"electronic_permittivity": 4.29, "static_permittivity": 51.3, "refractive_index": 2.071, "birefringence": 0, "lowest_optical_vibration_at_Γ_in_cm⁻¹": 103, "highest_vibration_at_Γ_without_the_longitudinal_shift_in_cm⁻¹": 519, "highest_vibration_at_Γ_with_the_longitudinal_shift_in_cm⁻¹": 717}, "structure": {"cell": {"a": 4.162}, "sites": [["Ba", "1a", 0, 0, 0], ["Zr", "1b", 0.5, 0.5, 0.5], ["O", "3c", 0, 0.5, 0.5]], "relaxed_in": "HSEsol", "starting_structure": "a measured one from the Crystallography Open Database"}, "notes_on_the_results": {"notes": ["Electronic permittivity ε∞, with the ions held: 4.29. Well below the gap and above the vibrations, the mean gives a refractive index of 2.071.", "Born charges in e, as means over directions: Ba +2.72, Zr +5.89, O −2.87 (principal values −4.62, −2.00 and −2.00).", "Static permittivity, with the ions free and the cell held: 51.3. Of the 47.0 that the ions add to the mean, 28.8 comes from the vibration at 103 cm⁻¹ (kinetic energy 45% Ba, 43% O and 13% Zr) and 16.2 from that at 209 cm⁻¹ (53% Zr and 41% O). The polar vibrations' mean frequency, weighted by what each adds and taken over inverse squares, is 123 cm⁻¹.", "Optical vibrations at Γ, without the longitudinal shift, in cm⁻¹: 103* (×3), 197 (×3), 209* (×3), 519* (×3). Those marked * are infrared-active. The lowest one's kinetic energy is 45% Ba, 43% O and 13% Zr, and the highest one's 98% O. With the field that a long polar wave brings, the highest frequency in any direction is 717 cm⁻¹, and that vibration's kinetic energy is 86% O and 13% Zr."]}, "run_times": {"this_calculation": ["Our DFT code, HSEsol DFPT Γ-point phonons with their ground state (5 atoms, 128 k-points): 74 s on 16 vCPUs (Intel Xeon).", "Our DFT code, HSEsol single point (5 atoms, 32 k-points): 7 s on 16 vCPUs (Intel Xeon).", "Our DFT code, HSEsol DFPT permittivity and Born charges with their ground state (5 atoms, 32 k-points, 144-point k-mesh for the field's response in a reduced basis, 3×3×3 k-mesh for the exact exchange in that response): 2.3 min on 16 vCPUs (Intel Xeon).", "Together these used 58 vCPU-minutes."]}}